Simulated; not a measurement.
{"formula": "KAmPO4", "space_group": "Pnma", "property": "magnetic ground state among collinear orders", "method": {"name": "r²SCAN", "program": "dft", "known_error": "On compounds of Ce, Yb and the actinides in our tests, it told rightly whether a magnet has a net moment or is an antiferromagnet in 29 of 41, and gave moments to 30 of 43 that have no magnetic order."}, "notes": ["The moments are spins alone, and a site's is that within a sphere whose radius is about 0.4 of its atom's shortest bond.", "The values with spin–orbit coupling rest on a further run, with no atom moved and the spins started along c. All the others leave it out.", "Nearly all the compounds of Am from which the hull is built are copies of like elements' compounds, so a missing competing phase is likelier than usual.", "A partly filled 5f shell has several states in r²SCAN, and a calculation can end in one that is up to 0.1 eV per atom above the lowest, with another gap and another ranking of the magnetic orders. In our tests against measurement, r²SCAN bound trivalent americium too weakly, by about 0.8 eV for each Am atom, and tetravalent by 0.4. So it can make americium divalent where it really isn't.", "The moments on americium are the spins alone, without the orbital moment. In trivalent americium, the usual kind, the orbital moment cancels the spin, so americium may really have no moment.", "r²SCAN puts the filled 5f levels of americium too high and the empty ones too low, so the real gap may be much wider than r²SCAN's, as it was by 1.5 to 2 eV in our tests of three dioxides.", "With spin–orbit coupling a gap in r²SCAN is usually too narrow, so it needn't be nearer the real one than the gap without."], "caution": "Some of these results are doubtful; see the notes after them.", "values": {"magnetic_order": "antiferromagnetic", "kind_of_order_is_decided_in_this_method": true, "net_moment_μB_per_formula_unit": 0.0, "site_moments_μB": {"Am": [6.36, -6.36]}, "with_spin_orbit": {"sizes_of_spin_moments_μB": {"Am": 6.19}}, "without_it_on_the_same_k_points": {"sizes_of_spin_moments_μB": {"Am": 6.36}}, "list_of_orders": [{"order": "the ground state's order (spins opposed in all of the Am–Am pairs at 3.85 Å, all at 4.67 Å, none at 5.55 Å and all at 6.59 Å)", "energy_meV_per_magnetic_atom": -2.7}, {"order": "spins opposed in all of the Am–Am pairs at 3.85 Å, none at 4.67 Å, none at 5.55 Å and none at 6.59 Å", "energy_meV_per_magnetic_atom": -2.2}, {"order": "spins opposed in all of the Am–Am pairs at 3.85 Å, half at 4.67 Å, all at 5.55 Å and half at 6.59 Å", "energy_meV_per_magnetic_atom": -2.1}, {"order": "spins opposed in half of the Am–Am pairs at 3.85 Å, all at 4.67 Å, none at 5.55 Å and none at 6.59 Å", "energy_meV_per_magnetic_atom": -1.2}, {"order": "parallel spins", "energy_meV_per_magnetic_atom": 0}]}, "structure": {"cell": {"a": 7.38, "b": 5.551, "c": 9.733}, "sites": [["K", "4c", 0.1568, 0.25, 0.0834], ["Am", "4c", -0.0015, 0.25, 0.6931], ["P", "4c", 0.2282, 0.25, 0.415], ["O", "4c", 0.0191, 0.25, 0.4221], ["O", "4c", 0.3064, 0.25, 0.5629], ["O", "8d", 0.2077, 0.5218, 0.8383]], "relaxed_in": "r²SCAN", "starting_structure": "a guess, made by putting other elements into another crystal's structure, with its cell estimated from like compounds, by learned potentials and a fit to DFT's volumes"}, "ground_state": {"method": "r²SCAN", "program": "dft", "energy_above_hull_meV_per_atom": 31}, "notes_on_the_results": {"notes": ["By their coarse meshes of k-points, the list's energies can be several meV off.", "Spins are opposed in all of the Am–Am pairs at 3.85 Å and in all at 4.67 Å. The spins form alternating (101) layers, 2.3 to 3.6 Å apart.", "This is the lowest state found from 11 collinear starts. The list's distances and energies, per Am, are from rougher runs with fewer k-points, on the structure relaxed from parallel spins. With the full k-points, and relaxed only where that promised a gain, this state lies 2.8 meV per Am below parallel spins. Relaxing this order promised next to no gain, so its structure is the one to which the parallel start relaxed. The list leaves out further states, from −1.2 up."]}}